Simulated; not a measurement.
{"formula": "NbMn2Ga5", "space_group": "I4/mmm", "property": "relaxed structure and formation energy", "method": {"name": "r²SCAN", "program": "dft", "known_error": "On magnetic metals in our tests, it missed measured formation enthalpies by 0.08 eV per atom and volumes by 2% on average. Its competing phases and elements may have used any of our builds. Put on one zero, their energies agreed within 0.13 meV per atom in nine of ten, but about one magnetic run in fifty ended in another state."}, "notes": ["A learned potential took the relaxation's first steps, and DFT finished it. No distortion of lower symmetry was looked for, except any that an order of spins or orbitals brings, so the crystal may be unstable against one.", "The hull is built from a list of measured and predicted phases of these elements, in the same method. Most of those were relaxed by a learned potential and then loosely by DFT, which in a few left the potential's cell as it was.", "In our tests the cohesive energies of 22 transition metals missed by 0.4 eV per atom on average, and a compound carries its elements' errors in proportion.", "The states at the Fermi level are averaged over about 0.1 eV.", "A label such as Ga1 counts that element's sites, in the structure's order.", "The formation energy is relative to bcc Nb, antiferromagnetic δ-Mn (lower in r²SCAN than its usual form) and α-Ga.", "Our list of phases has no other structure of this formula, so none was compared.", "r²SCAN can give a metal moments that are too large, or that the real one lacks, and can choose the wrong order."], "structure": {"cell": {"a": 3.861, "c": 15.778}, "sites": [["Nb", "2a", 0, 0, 0], ["Mn", "4e", 0, 0, 0.2453], ["Ga", "2b", 0, 0, 0.5], ["Ga", "8g", 0, 0.5, 0.1358]], "relaxed_in": "r²SCAN", "before_relaxation": {"source": "a calculated one from the Alexandria database", "space_group": "I4/mmm", "cell": {"a": 3.88, "c": 15.65}, "sites": [["Nb", "2a", 0, 0, 0], ["Mn", "4e", 0, 0, 0.2452], ["Ga", "2b", 0, 0, 0.5], ["Ga", "8g", 0, 0.5, 0.1384]]}}, "values": {"formation_energy_eV_per_atom": -0.234, "energy_above_hull_meV_per_atom": 57, "cohesive_energy_eV_per_atom": 3.62, "band_gap_eV": 0.0, "states_at_fermi_level_per_eV_per_atom": 0.41, "unenhanced_sommerfeld_coefficient_mJ_per_K2_per_mol_of_atoms": 0.97, "density_g_per_cm3": 7.79, "volume_Å3_per_atom": 14.7, "magnetic_order": "ferromagnetic", "kind_of_order_is_decided_in_this_method": true, "net_moment_μB_per_formula_unit": 5.69, "dimensions_of_bonding": 3, "is_polar": false, "nearest_neighbours_Å": {"Mn–Ga": 2.59, "Nb–Ga": 2.73}, "neighbours": {"Nb": "12 Ga (4 at 2.73 and 8 at 2.88 Å) [cuboctahedron]", "Mn": "8 Ga (4 at 2.59 and 4 at 2.69 Å) and 4 Mn at 2.73 Å [cuboctahedron]", "Ga1": "4 Nb at 2.73 Å and 8 Ga at 2.88 Å [cuboctahedron]", "Ga2": "4 Mn (2 at 2.59 and 2 at 2.69 Å), 6 Ga (4 at 2.73 and 2 at 2.88 Å) and 2 Nb at 2.88 Å [cuboctahedron]"}, "shortest_distances_of_other_pairs_Å": {"Nb–Nb": 3.86, "Nb–Mn": 3.87}, "lowest_mixture_of_other_formulas": [{"formula": "MnGa", "space_group": "P4/mmm", "share_of_atoms": 0.5, "formation_energy_eV_per_atom": -0.236, "structure_is_from": "the Materials Project"}, {"formula": "NbGa3", "space_group": "I4/mmm", "share_of_atoms": 0.5, "formation_energy_eV_per_atom": -0.348, "structure_is_from": "the Materials Project"}], "energy_above_that_mixture_meV_per_atom": 57}, "run_times": {"relaxation_and_ground_state": ["The learned potential PET-OMat, first guess at the structure, which DFT may not use (8 atoms): 12 s on 4 vCPUs (AMD EPYC).", "r²SCAN single point, 10 runs (spin-polarised): from 8 s (8 atoms, 72 k-points) to 25 s (8 atoms, 784 k-points) on 4 vCPUs (AMD EPYC), summing to 2.2 min.", "r²SCAN single point, 10 runs (spin-polarised): from 7 s (16 atoms, 200 k-points, light settings) to 34 s (16 atoms, 450 k-points) on 16 vCPUs (AMD EPYC), summing to 3.2 min.", "r²SCAN relaxation, 5 runs (spin-polarised): from 13 s (8 atoms, 800 k-points, 4 steps) to 33 s (16 atoms, 160 k-points, 6 steps) on 16 vCPUs (AMD EPYC), summing to 1.8 min.", "r²SCAN single point with band energies (8 atoms, 784 k-points, bands at 172 k-points, spin-polarised): 9 s on 16 vCPUs (AMD EPYC).", "Together these used 91 vCPU-minutes."]}}